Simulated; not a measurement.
{"formula": "Mg5Ti13O30", "space_group": "Cm", "property": "band gap", "method": {"name": "HSE06, without phonons or spin–orbit coupling", "program": "dft", "known_error": "In our tests on seven magnetic oxides of Ti or V, HSE06's gap was 0.9 to 2.2 eV wider than the measured one."}, "notes": ["Those differ slightly, which adds to the error of any difference between the runs, and can by itself fail a check.", "Whether the gap is direct is left open, since the calculated cell is nearly 6 copies of a smaller one, whose bands it folds together.", "HSE06 can hold up moments and open a false gap in a compound that is really a metal, as many with one d electron or a mixed valence are.", "The remaining notes are on the crystal's structure and ground state.", "r²SCAN+U can choose the wrong magnetic order, or give one to a crystal that really has none.", "A U can give moments to a compound with one d electron that really has none, as it does the metal SrVO₃, and VO₂, whose ions really pair.", "With a U, an order of the d orbitals can distort a crystal far more than it really does."], "caution": "The crystal's structure or ground state is in some doubt; see the notes after the results.", "structure": {"cell": {"a": 10.448, "b": 20.053, "c": 10.575, "beta": 96.41}, "sites": [["Mg", "2a", 0, 0, 0], ["Mg", "2a", 0.1641, 0, 0.3317], ["Mg", "2a", 0.4993, 0, 0.0011], ["Mg", "2a", 0.6648, 0, 0.3319], ["Mg", "4b", 0.1564, 0.2499, 0.535], ["Mg", "4b", 0.3246, 0.2501, 0.8707], ["Mg", "4b", 0.4904, 0.2499, 0.2038], ["Ti", "2a", 0.3337, 0, 0.6664], ["Ti", "2a", 0.8334, 0, 0.667], ["Ti", "4b", 0.0482, 0.3419, 0.9787], ["Ti", "4b", 0.0491, 0.1587, 0.9808], ["Ti", "4b", 0.1067, 0.0936, 0.5546], ["Ti", "4b", 0.1068, 0.4064, 0.5544], ["Ti", "4b", 0.2162, 0.3415, 0.3111], ["Ti", "4b", 0.2168, 0.1581, 0.3132], ["Ti", "4b", 0.2722, 0.4068, 0.8923], ["Ti", "4b", 0.2729, 0.0933, 0.8927], ["Ti", "4b", 0.3807, 0.3398, 0.6474], ["Ti", "4b", 0.3834, 0.1586, 0.6464], ["Ti", "4b", 0.4381, 0.4089, 0.2232], ["Ti", "4b", 0.4389, 0.0913, 0.2246], ["O", "2a", 0.0093, 0, 0.1941], ["O", "2a", 0.1793, 0, 0.5301], ["O", "2a", 0.3442, 0, 0.8598], ["O", "2a", 0.5088, 0, 0.1953], ["O", "2a", 0.6826, 0, 0.529], ["O", "2a", 0.8438, 0, 0.8606], ["O", "4b", 0.0327, 0.1808, 0.5877], ["O", "4b", 0.0379, 0.3203, 0.584], ["O", "4b", 0.0643, 0.0917, 0.3731], ["O", "4b", 0.0671, 0.4076, 0.3717], ["O", "4b", 0.0871, 0.3444, 0.1637], ["O", "4b", 0.088, 0.1553, 0.1648], ["O", "4b", 0.1227, 0.4315, 0.9501], ["O", "4b", 0.1237, 0.0687, 0.9509], ["O", "4b", 0.1463, 0.2511, 0.3398], ["O", "4b", 0.1992, 0.1816, 0.9193], ["O", "4b", 0.1997, 0.3188, 0.9183], ["O", "4b", 0.2357, 0.0913, 0.7057], ["O", "4b", 0.2371, 0.4085, 0.7059], ["O", "4b", 0.2489, 0.1563, 0.4947], ["O", "4b", 0.2583, 0.346, 0.4952], ["O", "4b", 0.2881, 0.4317, 0.2806], ["O", "4b", 0.289, 0.0685, 0.2846], ["O", "4b", 0.3099, 0.2531, 0.6746], ["O", "4b", 0.3664, 0.3189, 0.2519], ["O", "4b", 0.3667, 0.1812, 0.2538], ["O", "4b", 0.3991, 0.0925, 0.0399], ["O", "4b", 0.4001, 0.4067, 0.0386], ["O", "4b", 0.421, 0.1573, 0.836], ["O", "4b", 0.4228, 0.3444, 0.8314], ["O", "4b", 0.4578, 0.4334, 0.618], ["O", "4b", 0.4588, 0.0652, 0.6161], ["O", "4b", 0.4803, 0.2511, 0.0092]], "relaxed_in": "r²SCAN+U (U = 1.4 eV on Ti)", "starting_structure": "a calculated one from the Materials Project"}, "values": {"band_gap_eV": 0.91, "gap_type": null, "least_direct_gap_eV": null, "sizes_of_the_largest_moments_within_atomic_spheres_μB": {"Ti": 0.65}}, "ground_state": {"method": "r²SCAN+U", "program": "dft", "energy_above_hull_meV_per_atom": 0, "band_gap_eV": 0.39, "magnetic_order": "ferromagnetic", "kind_of_order_is_decided_in_this_method": false}, "notes_on_the_results": {"notes": ["The remaining notes are on the crystal's structure and ground state.", "The crystal's relaxation began in space group Pm with 48 atoms in the primitive cell, and didn't keep that symmetry.", "The magnetic order is undecided, since the lowest states are too close to rank with confidence."]}, "run_times": {"this_property": ["HSE06 single point with band energies (96 atoms, 6 k-points, bands at 3 k-points, spin-polarised): 6.9 min on 32 vCPUs (AMD EPYC).", "PBEsol+U single point, 2 runs (96 atoms, 3 k-points, spin-polarised): 70 s to 1.8 min each on 4 vCPUs (AMD EPYC).", "PBEsol+U search for the lowest filling of the orbitals (96 atoms, 3 k-points, spin-polarised, light settings): 4.2 min on 16 vCPUs (AMD EPYC).", "HSE06 single point with band energies (96 atoms, 6 k-points, bands at 3 k-points, spin-polarised): 51 min on 32 vCPUs (AMD EPYC).", "Together these used 32 vCPU-hours."]}}